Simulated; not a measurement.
{"formula": "PrInO3", "space_group": "Pnma", "property": "phonon spectrum", "method": {"name": "harmonic phonons by finite displacements in r²SCAN", "program": "Our DFT code for the forces and phonopy 4.13 for the interpolation, with our own scripts for the force constants and sums", "known_error": "In our tests of r²SCAN on insulators without moments, the highest optical frequency at Γ, without any longitudinal shift, was typically 1.3% from the measured one (91 crystals) and the entropy at 298 K 1.2% (62), with nine in ten within about 6 and 4%, but one soft polar mode was 30% too low."}, "notes": ["The force constants are from frozen waves at 8 distinct wavevectors, on a superlattice that is at least 11 Å across.", "The LO–TO splitting is from Born charges and ε∞ found by perturbation theory in our DFT code with r²SCAN.", "The optical frequencies at Γ are without the shift of the longitudinal modes.", "The sums over the modes are given whether or not the crystal survives to each temperature, and leave out anharmonicity and thermal expansion.", "The sums also lack the part of the 4f electrons that are held in the core.", "An instability between the calculated wavevectors could be missed, as could a weak one to a uniform strain.", "The Debye temperature is that of a Debye spectrum with the same mean frequency, and can lie far from the usual one, which rests on the sound waves.", "The dispersion's lines are in the reciprocal axes of the conventional cell, and run from Γ up to the wave that doubles the primitive cell. A point with * is interpolated, which is least sure for the lowest branches, and can make a real mode imaginary. At ζ = 0 the longitudinal modes have their shift for that direction.", "Wavevectors q are in the reciprocal axes of the conventional cell.", "Our tests of these vibrations against measurement had no crystal with a partly filled 4f shell in the core.", "The remaining notes are on the crystal's structure and ground state.", "Pr is calculated as trivalent, with its 4f electrons held in the core, so their moment and levels are left out. Its PAW file is pslibrary's, regenerated with an added f projector that was set by agreement with VASP.", "Pr's filled 4f level can really lie above the anions' bands, and narrow the gap greatly.", "The gap in r²SCAN is usually too narrow, unless a real 4f level lies inside it."], "caution": "The crystal's structure or ground state is in some doubt; see the notes after the results.", "structure": {"cell": {"a": 5.958, "b": 8.205, "c": 5.676}, "sites": [["Pr", "4c", 0.0606, 0.25, 0.4812], ["In", "4a", 0, 0, 0], ["O", "4c", 0.4526, 0.25, 0.6182], ["O", "8d", 0.1971, 0.5618, 0.6945]], "relaxed_in": "r²SCAN", "starting_structure": "a calculated one from the Materials Project"}, "values": {"has_imaginary_modes": false, "highest_frequency_cm-1": 618, "optical_frequencies_at_gamma_cm-1": [71, 100, 107, 109, 111, 114, 116, 117, 126, 131, 135, 140, 147, 157, 161, 183, 184, 195, 196, 200, 219, 219, 225, 228, 239, 257, 260, 267, 269, 285, 290, 318, 325, 331, 353, 356, 377, 386, 398, 399, 399, 411, 415, 421, 438, 474, 489, 491, 492, 508, 512, 520, 532, 551, 566, 607, 614], "highest_longitudinal_frequency_at_gamma_cm-1": 618, "frequencies_at_zone_boundary_cm-1": {"q = (0, 1/2, 0)": [57, 57, 65, 65, 82, 82, 109, 109, 114, 114, 128, 128, 138, 138, 142, 142, 168, 168, 180, 180, 194, 194, 204, 204, 235, 235, 240, 240, 256, 256, 272, 272, 286, 286, 314, 314, 364, 364, 372, 372, 396, 396, 417, 417, 422, 422, 446, 446, 478, 478, 486, 486, 515, 515, 540, 540, 576, 576, 613, 613], "q = (1/2, 0, 1/2)": [62, 62, 70, 70, 96, 96, 100, 100, 104, 104, 117, 117, 138, 138, 141, 141, 159, 159, 191, 191, 193, 193, 196, 196, 205, 205, 230, 230, 267, 267, 294, 294, 306, 306, 316, 316, 359, 359, 380, 380, 382, 382, 396, 396, 404, 404, 482, 482, 497, 497, 498, 498, 520, 520, 535, 535, 589, 589, 597, 597], "q = (1/2, 1/2, 0)": [64, 64, 64, 64, 91, 91, 91, 91, 116, 116, 116, 116, 167, 167, 167, 167, 182, 182, 182, 182, 189, 189, 189, 189, 209, 209, 209, 209, 269, 269, 269, 269, 310, 310, 310, 310, 372, 372, 372, 372, 391, 391, 391, 391, 468, 468, 468, 468, 488, 488, 488, 488, 496, 496, 496, 496, 609, 609, 609, 609], "q = (0, 0, 1/2)": [69, 69, 76, 76, 80, 80, 92, 92, 113, 113, 123, 123, 141, 141, 156, 156, 175, 175, 176, 176, 183, 183, 200, 200, 209, 209, 239, 239, 244, 244, 263, 263, 301, 301, 344, 344, 349, 349, 375, 375, 378, 378, 394, 394, 440, 440, 464, 464, 468, 468, 504, 504, 506, 506, 522, 522, 606, 606, 609, 609], "q = (1/2, 0, 0)": [73, 73, 76, 76, 91, 91, 101, 101, 115, 115, 118, 118, 126, 126, 165, 165, 168, 168, 185, 185, 189, 189, 196, 196, 213, 213, 227, 227, 256, 256, 278, 278, 301, 301, 328, 328, 344, 344, 379, 379, 396, 396, 400, 400, 448, 448, 470, 470, 478, 478, 500, 500, 506, 506, 510, 510, 602, 602, 611, 611], "q = (0, 1/2, 1/2)": [77, 77, 77, 77, 91, 91, 92, 92, 103, 103, 110, 110, 156, 156, 163, 163, 174, 174, 179, 179, 187, 187, 189, 189, 209, 209, 235, 235, 243, 243, 264, 264, 301, 301, 334, 334, 358, 358, 371, 371, 383, 383, 392, 392, 450, 450, 473, 473, 476, 476, 478, 478, 499, 499, 523, 523, 609, 609, 611, 611], "q = (1/2, 1/2, 1/2)": [81, 81, 81, 81, 88, 88, 88, 88, 113, 113, 113, 113, 136, 136, 136, 136, 180, 180, 180, 180, 192, 192, 192, 192, 221, 221, 221, 221, 283, 283, 283, 283, 302, 302, 302, 302, 368, 368, 368, 368, 387, 387, 387, 387, 458, 458, 458, 458, 490, 490, 490, 490, 523, 523, 523, 523, 598, 598, 598, 598]}, "dispersion_cm-1": {"(ζ, 0, 0)": {"ζ = 0": [0, 0, 0, 71, 102, 107, 109, 111, 114, 116, 117, 126, 131, 135, 140, 147, 159, 161, 184, 192, 195, 197, 199, 219, 219, 225, 228, 241, 257, 260, 269, 277, 290, 318, 325, 331, 353, 356, 365, 377, 386, 399, 399, 411, 415, 421, 438, 445, 474, 491, 492, 501, 508, 512, 532, 551, 566, 607, 614, 618], "ζ = 1/4*": [40, 46, 77, 78, 93, 95, 105, 106, 109, 115, 120, 127, 129, 139, 142, 152, 153, 161, 183, 187, 197, 198, 206, 206, 216, 219, 234, 236, 241, 264, 273, 281, 293, 309, 326, 335, 346, 353, 360, 384, 391, 397, 404, 414, 419, 435, 453, 459, 473, 485, 493, 499, 503, 510, 523, 539, 583, 608, 612, 615], "ζ = 1/2": [73, 73, 76, 76, 91, 91, 101, 101, 115, 115, 118, 118, 126, 126, 165, 165, 168, 168, 185, 185, 189, 189, 196, 196, 213, 213, 227, 227, 256, 256, 278, 278, 301, 301, 328, 328, 344, 344, 379, 379, 396, 396, 400, 400, 448, 448, 470, 470, 478, 478, 500, 500, 506, 506, 510, 510, 602, 602, 611, 611]}, "(0, ζ, 0)": {"ζ = 0": [0, 0, 0, 71, 100, 107, 109, 111, 116, 117, 119, 126, 131, 140, 147, 155, 157, 161, 183, 184, 195, 199, 219, 219, 220, 225, 239, 257, 257, 260, 267, 269, 285, 290, 318, 325, 331, 356, 377, 386, 398, 399, 399, 411, 415, 421, 438, 462, 474, 489, 491, 492, 509, 520, 532, 551, 566, 584, 607, 614], "ζ = 1/4*": [29, 34, 53, 73, 89, 91, 104, 109, 115, 123, 124, 130, 130, 142, 145, 153, 153, 169, 180, 185, 188, 201, 209, 213, 226, 230, 238, 252, 256, 262, 266, 272, 285, 288, 315, 320, 343, 362, 376, 381, 397, 397, 410, 414, 419, 420, 432, 468, 475, 478, 486, 493, 511, 518, 534, 548, 569, 582, 610, 614], "ζ = 1/2": [57, 57, 65, 65, 82, 82, 109, 109, 114, 114, 128, 128, 138, 138, 142, 142, 168, 168, 180, 180, 194, 194, 204, 204, 235, 235, 240, 240, 256, 256, 272, 272, 286, 286, 314, 314, 364, 364, 372, 372, 396, 396, 417, 417, 422, 422, 446, 446, 478, 478, 486, 486, 515, 515, 540, 540, 576, 576, 613, 613]}, "(0, 0, ζ)": {"ζ = 0": [0, 0, 0, 71, 100, 107, 109, 111, 114, 116, 117, 126, 131, 135, 140, 157, 161, 163, 183, 184, 197, 199, 199, 219, 225, 228, 239, 251, 260, 267, 269, 280, 285, 290, 318, 328, 331, 353, 356, 386, 398, 399, 399, 411, 415, 421, 438, 473, 489, 491, 492, 508, 512, 512, 520, 532, 566, 607, 610, 614], "ζ = 1/4*": [41, 41, 81, 82, 86, 95, 101, 101, 102, 112, 117, 124, 129, 135, 153, 154, 158, 171, 175, 188, 192, 196, 213, 214, 218, 222, 227, 244, 244, 257, 266, 269, 289, 305, 332, 334, 338, 352, 361, 378, 393, 399, 402, 411, 414, 421, 429, 480, 490, 493, 498, 502, 507, 510, 515, 518, 591, 607, 609, 614], "ζ = 1/2": [69, 69, 76, 76, 80, 80, 92, 92, 113, 113, 123, 123, 141, 141, 156, 156, 175, 175, 176, 176, 183, 183, 200, 200, 209, 209, 239, 239, 244, 244, 263, 263, 301, 301, 344, 344, 349, 349, 375, 375, 378, 378, 394, 394, 440, 440, 464, 464, 468, 468, 504, 504, 506, 506, 522, 522, 606, 606, 609, 609]}}, "density_of_states": {"bin_width_cm-1": 40, "percent_of_modes": [0, 6, 12, 9, 11, 9, 6, 6, 4, 10, 4, 5, 10, 3, 2, 5]}, "mean_frequency_cm-1": 294, "mean_frequency_by_element_cm-1": {"Pr": 135, "In": 183, "O": 384}, "debye_temperature_of_the_mean_frequency_K": 564, "widest_gap_cm-1": 15, "branch_groups": [{"branches": 56, "range_cm-1": [0, 551], "kinetic_energy_percent": {"O": 57, "Pr": 21, "In": 21}}, {"branches": 4, "range_cm-1": [566, 618], "kinetic_energy_percent": {"O": 96}}], "zero_point_energy_meV_per_atom": 54.7, "vibrational_free_energy_meV_per_atom": {"50 K": 54, "100 K": 52, "200 K": 41, "298 K": 21, "600 K": -79, "1000 K": -268}, "vibrational_entropy_J_per_K_mol_atoms": {"50 K": 1.8, "100 K": 6.4, "200 K": 15.8, "298 K": 23.3, "600 K": 39.0, "1000 K": 51.3}, "isochoric_heat_capacity_J_per_K_mol_atoms": {"50 K": 4.0, "100 K": 9.7, "200 K": 17.1, "298 K": 20.6, "600 K": 23.7, "1000 K": 24.5}, "isochoric_specific_heat_at_298_K_J_per_g_K": 0.339, "mean_on_site_force_constant_N_per_m": {"Pr": 201, "In": 280, "O": 157}, "rms_displacement_along_one_axis_at_298_K_Å": {"Pr": 0.074, "In": 0.063, "O": 0.088}, "rms_displacement_along_one_axis_at_0_K_Å": {"Pr": 0.033, "In": 0.032, "O": 0.058}, "rms_displacement_by_axis_at_298_K_Å": {"Pr": {"a": 0.068, "b": 0.078, "c": 0.074}, "In": {"a": 0.062, "b": 0.064, "c": 0.064}, "O": {"a": 0.084, "b": 0.094, "c": 0.086}}}, "ground_state": {"method": "r²SCAN", "program": "our DFT code", "energy_above_hull_meV_per_atom": 0, "magnetic_order_without_4f_moments": "none"}, "notes_on_the_results": {"notes": ["The zone's boundary is listed only where a wave doubles the cell. The softest mode there has 49% of its kinetic energy on Pr, 36% on In and 16% on O, and moves the atoms mostly along c.", "The remaining notes are on the crystal's structure and ground state.", "Learned potentials relaxed some other structures of this formula and put them higher, and DFT didn't calculate them, so one may still be lower."]}, "run_times": {"this_property": ["Our DFT code, r²SCAN single point (20 atoms, 64 k-points): 21 s on 4 vCPUs (AMD EPYC).", "Our DFT code, r²SCAN single point, 80 runs: from 10 s (20 atoms, 64 k-points) to 45 s (40 atoms, 32 k-points) on 16 vCPUs, summing to 29 min.", "Our DFT code, r²SCAN DFPT permittivity and Born charges with their ground state (20 atoms, 36 k-points, 144-point k-mesh for the field's response in a reduced basis): 7.0 min on 4 vCPUs (Intel Xeon 6975P-C).", "phonopy, phonon spectrum and thermal properties from given force constants (20 atoms): 4 s on 4 vCPUs (AMD EPYC).", "phonopy, phonon density of states from given force constants (20 atoms): 2 s on 4 vCPUs (AMD EPYC).", "phonopy, phonon dispersion from given force constants (20 atoms): 2 s on 4 vCPUs (AMD EPYC).", "Together these used 8.3 vCPU-hours."]}}